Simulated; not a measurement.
{"formula": "K2Tl2HgBr6", "space_group": "C2/m", "property": "relaxed structure and formation energy", "method": {"name": "r²SCAN+rVV10", "program": "our DFT code"}, "notes": ["A learned potential took the relaxation's first steps, and DFT finished it. No distortion of lower symmetry was looked for, except any that an order of spins or orbitals brings, so the crystal may be unstable against one.", "The values with spin–orbit coupling rest on a further run, with no atom moved. All the others leave it out. In our tests on six compounds, our DFT code and VASP differed by 0.01 eV per atom on average in the coupling's effect on the formation energy.", "The hull is built from a list of measured and predicted phases of these elements, in the same method. Most of those were relaxed by a learned potential and then loosely by DFT, which in a few left the potential's cell as it was.", "Without spin–orbit coupling, which lowers free atoms of Tl, Pb, Bi and Po, the cohesive energy is too high.", "A label such as Br1 counts that element's sites, in the structure's order.", "The formation energy is relative to bcc K, hcp Tl, solid Hg and solid Br₂.", "Our list of phases has no other structure of this formula, so none was compared.", "Without spin–orbit coupling, the gap in r²SCAN+rVV10 of a halide of Tl or Pb is typically about 10% too narrow."], "values": {"formation_energy_eV_per_atom": -1.175, "energy_above_hull_meV_per_atom": 59, "cohesive_energy_eV_per_atom": 2.65, "band_gap_eV": 2.23, "gap_is_direct": true, "least_direct_gap_eV": 2.23, "density_g_per_cm3": 4.99, "volume_Å3_per_atom": 35.28, "magnetic_order": "none", "formation_energy_with_spin_orbit_eV_per_atom": -1.14, "band_gap_with_spin_orbit_eV": 2.17, "least_direct_gap_with_spin_orbit_eV": 2.17, "dimensions_of_bonding": 3, "is_polar": false, "nearest_neighbours_Å": {"Hg–Br": 2.83, "K–Br": 3.23, "Tl–Br": 3.23}, "neighbours": {"K": "6 Br (2 at 3.23, 2 at 3.24 and 2 at 3.25 Å) [KBr₆ octahedron, angles 78 to 99°]", "Tl": "6 Br (2 at 3.23, 2 at 3.27 and 2 at 3.36 Å) [TlBr₆ octahedron, angles 76 to 98°]", "Hg": "6 Br (4 at 2.83 and 2 at 2.89 Å) [HgBr₆ octahedron]", "Br1": "1 Hg at 2.89 Å, 2 Tl at 3.23 Å and 2 K at 3.24 Å", "Br2": "1 Hg at 2.83 Å, 2 K at 3.23 and 3.25 Å and 2 Tl at 3.27 and 3.36 Å"}, "lowest_mixture_of_other_formulas": [{"formula": "K4HgBr6", "space_group": "P4/mnc", "share_of_atoms": 0.5, "formation_energy_eV_per_atom": -1.602, "structure_is_by_analogy": true}, {"formula": "Tl4HgBr6", "space_group": "P4/mnc", "share_of_atoms": 0.5, "formation_energy_eV_per_atom": -0.865, "structure_is_from": "the Materials Project"}], "energy_above_that_mixture_meV_per_atom": 59}, "structure": {"cell": {"a": 8.037, "b": 13.121, "c": 7.807, "beta": 109.48}, "sites": [["K", "4g", 0, 0.3393, 0], ["Tl", "4h", 0, 0.1825, 0.5], ["Hg", "2a", 0, 0, 0], ["Br", "4i", 0.2084, 0, 0.7616], ["Br", "8j", 0.2243, 0.149, 0.2231]], "relaxed_in": "r²SCAN+rVV10", "before_relaxation": {"source": "a calculated one from the Alexandria database", "space_group": "C2/m", "cell": {"a": 8.189, "b": 13.472, "c": 8.032, "beta": 109.49}, "sites": [["K", "4g", 0, 0.3372, 0], ["Tl", "4h", 0, 0.1819, 0.5], ["Hg", "2a", 0, 0, 0], ["Br", "4i", 0.2016, 0, 0.7783], ["Br", "8j", 0.226, 0.1529, 0.2275]]}}, "notes_on_the_results": {"notes": ["Through its 6 Br, Tl shares edges with 3 Tl and 2 Hg, and corners with 2 Hg. Through its 6 Br, Hg shares edges with 4 Tl, and corners with 4 Tl. That count leaves out K.", "No moments survive from a start with parallel spins.", "The band gap is direct, at a point near k = (0.59, 0.01, −0.05). Here k is in the reciprocal axes of the conventional cell."], "on_the_method": {"known_error": "On compounds with a large volume per atom in our tests, it missed measured formation enthalpies by 0.06 eV per atom and volumes by 1.7% on average. Its competing phases and elements may have used any of our builds. Put on one zero, their energies agreed within 0.13 meV per atom in nine of ten, but about one magnetic run in fifty ended in another state."}}, "run_times": {"relaxation_and_ground_state": ["The learned potential PET-MAD, first guess at the structure, which DFT may not use (11 atoms): 9 s on 4 vCPUs (Intel Xeon).", "Our DFT code, r²SCAN+rVV10 single point, 2 runs (11 atoms, 3×3×3 k-mesh): 11 s and 19 s (spin-polarised) on 4 vCPUs (Intel Xeon).", "Our DFT code, r²SCAN+rVV10 relaxation, 2 runs (11 atoms): 10 s (96 k-points, 2 steps) and 16 s (3×3×3 k-mesh, 9 steps) on 16 vCPUs (Intel Xeon).", "Our DFT code, r²SCAN+rVV10 single point with band energies, 3 runs (11 atoms, 3×3×3 k-mesh): from 7 s (bands at 30 k-points) to 14 s (bands at 57 k-points) on 16 vCPUs (Intel Xeon), summing to 30 s.", "Our DFT code, r²SCAN+rVV10+SOC single point with band energies (11 atoms, 3×3×3 k-mesh, bands at 13 k-points): 15 s on 16 vCPUs (Intel Xeon).", "Together these used 22 vCPU-minutes."]}}